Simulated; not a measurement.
{"formula": "TiVMo2", "space_group": "P4/mmm", "property": "optical response and colour of a metal", "method": {"name": "r²SCAN", "program": "dft", "known_error": "In our tests on 21 metals, its reflectance near 633 nm missed the measured one by 4 percentage points in the median, but by 19 to 28 in copper, TiN and AuAl₂, and in an earlier test by 38 in VN."}, "notes": ["The spectrum is that of independent particles, without local fields or spin–orbit coupling. The free electrons' damping isn't calculated, but taken as 0.1 eV. The transitions between bands are smeared by 0.1 eV, and their lifetimes, which would smooth peaks and dips, are left out.", "A reflectance is a flat surface's at normal incidence, and the colour is that of its mirror reflection in daylight. They and ε are means over polarisations. The film is free-standing and has that mean ε, and the sunlight is AM1.5G. The sphere is far smaller than the wavelength, and a value for a range is a mean over photon energy. The dip is the lowest clear local minimum from 390 to 750 nm, and its place is only rough.", "The lowest plasmon is taken as the first energy at which ε₁ rises through zero with an ε₂ under 2, or under 5 if that zero is sharp. The strongest peak of energy loss can lie far higher. Over 8 eV ε₁ often grazes zero, so the plasmon can be many eV wide, and another zero could have counted. Its energy hasn't been tested against measurement."], "values": {"unscreened_plasma_energy_of_free_electrons_eV": 7.36, "least_unscreened_plasma_energy_over_polarisations_eV": 7.12, "polarisation_of_plasmon_and_onset": "none, as they are those of the mean ε", "lowest_plasmon_eV": 11.07, "interband_onset_eV": null, "reflectance_percent": {"450 nm": 56, "550 nm": 58, "633 nm": 58, "650 nm": 58}, "permittivity_at_633_nm": {"ε1": -1.2, "ε2": 24}, "dip_in_reflectance": {"wavelength_nm": 410, "reflectance_percent": 55}, "interband_ε2": {"0.5 eV": 77, "0.75 eV": 47, "1 eV": 27, "1.25 eV": 24, "1.5 eV": 25, "2 eV": 24, "3 eV": 22, "5 eV": 14}, "plasmonic_quality_−ε1/ε2_at_633_nm": 0.05, "colour_CIELAB": {"L*": 81, "a*": -1, "b*": 2, "C*": 2}, "sunlight_absorbed_by_an_opaque_piece_percent": 33, "daylight_through_a_10_nm_film_percent": 17, "width_of_hyperbolic_range_eV": 0.0, "absorption_of_a_small_sphere_in_water_um2_per_um3": {"400 to 700 nm": 11, "700 to 1350 nm": 4.2}, "mean_interband_ε2_from_800_to_2500_nm": 37}, "structure": {"cell": {"a": 3.086, "c": 6.294}, "sites": [["Ti", "1a", 0, 0, 0], ["V", "1b", 0, 0, 0.5], ["Mo", "2h", 0.5, 0.5, 0.2616]], "relaxed_in": "r²SCAN", "starting_structure": "a calculated one from the Alexandria database"}, "ground_state": {"method": "r²SCAN", "program": "dft", "energy_above_hull_meV_per_atom": 64, "magnetic_order": "none"}, "notes_on_the_results": {"notes": ["The free electrons' plasma energy is 7.36 eV (7.5 across c and 7.1 along c). The mean ε₁ first rises through zero at 2.89 eV, but with an ε₂ of 21 that is too damped to count as a plasmon. The lowest zero that is sharp, or has little loss, is the plasmon at 11.07 eV.", "The mean ε₂ of the transitions between bands is already over 1 at 0.3 eV, the lowest energy that is looked at, so no onset is given. A clear window, in which it stays under 1 just above the plasmon, is looked for only where the plasmon lies under 5 eV.", "At 633 nm, by axis, ε is −2.4 + 22i across c and 1.1 + 28i along c.", "The absorption of a small sphere of it in water has no strong, clear peak between 0.5 and 5 eV, but rises to 28 μm² per μm³ by 5 eV. The sphere's plasmon needs ε₁ near −3.5 and a small ε₂.", "From 1.64 eV to 2.22 eV, ε₁ is negative for one polarisation and positive for another, and that is the widest of several such stretches. But to count as hyperbolic it has to be larger in size than ε₂ in both, and no such range is 0.05 eV wide. Within that stretch it comes nearest at 1.72 eV, where ε is −9.3 + 22i across c and 1.5 + 27i along c."]}, "run_times": {"this_property": ["r²SCAN single point with independent-particle optics (4 atoms, 968 k-points, 484-point k-mesh for the optics, 67 bands, k·p interpolation between the k-points): 46 s on 4 vCPUs (Intel Xeon)."]}}